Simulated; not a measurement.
{"material": "amorphous SiO₂/largely crystalline HfO₂ with an oxide layer of 50% Gd and 50% Ta", "family": "dipole layers between amorphous silica and largely crystalline hafnia", "design": {"dopant": "Gd", "codopant": "Ta", "share": 50}, "added_cations_1e14_per_cm2": {"Gd": 3.63, "Ta": 3.63}, "method": "Learned potentials made this structure. NEP89 quenched the two films, and PET-MAD relaxed them, and then, with every mass set to 25 u, melted the middle of the stack at 5000 K, held it at 3200 K for 4.5 ps, cooled it to 1400 K in 9 ps and then to 100 K, and relaxed it. r²SCAN in VASP at 420 eV (PAW, Γ point, dipole correction) then relaxed it for up to 12 steps, towards 0.12 eV/Å. Atoms tagged 0 stayed where the potentials put them, and those tagged 2 moved as one body. A threshold shift is the vacuum step of a blank, which is the same stack with a layer of HfO₂, less this stack's. The learned potential is poor for open 4f shells, so it melted Y in place of Gd, and only the DFT relaxation tells the two apart. There Gd is trivalent, with its 4f electrons held in the core, so their levels are left out of the gap. Our DFT code has no PAW file of Eu, Gd or Yb with 4f in the core, so VASP calculated these cells. The undoped ones are our DFT code's.", "check_against_measurements": "This method missed its check: for six elements, differences between mean shifts were 0.32 V off, where 0.25 was allowed and predicting no change gives 0.44. That supports a large change's direction, and not its size. The other quantities are unchecked. Measured with Gd alone, in other stacks: about −0.35 V from a cap of unknown dose, though +0.11 V without the gate's silicon overlayer (Caraveo-Frescas et al., Applied Physics Letters, 2012).", "limits": "There is no silicon channel, gate metal or fixed charge, and the layer was put at the interface by hand. The potentials have no explicit long-range electrostatics. PET-MAD's energies favour large dipoles more than r²SCAN's do, so it probably exaggerates differences between layers. The slab's free faces can set its gap. The melt's height is fixed by an assumed volume for each oxide, which the added thickness mostly repeats.", "note": "This is one small glass. Its step scatters from glass to glass by 0.6 to 1.2 V, depending on the layer, so only the mean of many is a prediction. A state's shares are of its weight inside VASP's PAW spheres, and another division would give other shares.", "zero_of_the_shifts": "The blank only adds HfO₂ to HfO₂, which should shift nothing, yet its vacuum step lies 0.26 ± 0.05 V from that of the stack with no layer, for an unknown cause. So the zero of these shifts is unsure by about that much, and those from the blank were mostly more negative than the measured ones. This layer's mean shift is negative from the blank and positive from the stack with no layer, so the calculation doesn't show which way it moves a threshold.", "threshold_shift_of_all_cells_V": {"mean": -0.164, "standard_error": 0.07, "cells": 128, "mean_from_the_stack_with_no_layer": 0.1}, "r2SCAN": {"vacuum_step_hafnia_less_silica_eV": -2.374, "slab_gap_eV": 3.565, "highest_filled_state_shares": {"Si": 0.0, "O": 0.91, "Hf": 0.03, "Ta": 0.0, "Gd": 0.06}, "lowest_empty_state_shares": {"Si": 0.0, "O": 0.14, "Hf": 0.17, "Ta": 0.69, "Gd": 0.01}, "threshold_shift_V": 0.282, "largest_force_left_eV_per_angstrom": 0.093, "dopants": {"Gd": {"effective_coordination_number": 5.69, "oxygen_bond_angstrom": 2.283, "share_of_its_oxygens_on_Si": 0.19, "share_of_its_oxygens_on_Hf": 0.81}, "Ta": {"effective_coordination_number": 4.68, "oxygen_bond_angstrom": 1.93, "share_of_its_oxygens_on_Si": 0.16, "share_of_its_oxygens_on_Hf": 0.79}}, "Si_O_Si_bridges": 45, "oxygens_on_one_Si": 6, "O_O_bonds": 0}, "structure_from_the_learned_potentials": {"cell_angstrom": [10.5, 10.5, 30.0], "elements": "Si O Si Si Si O O O O Si O O Si O O O O O Si O O Si O O Si Si O Si O Si O O O O Si O O Si O Si O O O Si Si O Si Si Si O Si O O O Si O O O O O O O O Si O O O O O Si O O O Hf Hf Hf Hf Hf Hf O Hf O Hf O O O O O Hf Hf O O O O Hf O O O Hf O O O O O Hf O O O O Hf Hf Hf Hf O O O O O O O O Hf O Hf O O O Hf O O O O Hf O O O O Hf O Hf O O Hf O Ta Ta O O O O Gd O Gd Ta O Ta Gd O O O O O O O O Gd O O", "tags": "111101100011101111100011001001100010010001111001001111000110010000110111121221211111212122211222211112121211212212112211112112211122112222221222111111111111111111111111", "positions_angstrom": [[9.436, 8.706, 12.068], [2.737, 8.77, 13.747], [5.61, 5.648, 14.745], [2.255, 7.24, 9.738], [8.864, 7.868, 6.594], [10.079, 1.972, 12.013], [1.468, 5.94, 10.35], [5.533, 2.681, 6.932], [7.373, 4.471, 6.292], [2.384, 2.802, 9.147], [4.928, 7.488, 11.84], [9.248, 3.993, 10.562], [4.754, 5.873, 11.877], [10.433, 10.126, 8.822], [4.367, 9.655, 10.315], [8.688, 1.214, 9.996], [9.233, 7.966, 10.632], [3.179, 1.615, 9.92], [7.973, 7.544, 9.671], [9.747, 3.645, 5.643], [7.304, 3.575, 8.736], [9.928, 2.061, 6.023], [5.637, 5.423, 13.16], [0.433, 9.142, 12.432], [4.35, 5.27, 9.052], [6.373, 3.944, 7.442], [2.372, 8.199, 11.041], [0.784, 9.171, 7.81], [3.167, 4.187, 8.932], [1.667, 5.56, 11.939], [0.83, 4.23, 12.238], [6.188, 0.344, 5.913], [8.029, 0.079, 7.758], [1.421, 7.861, 8.496], [0.056, 3.283, 11.195], [2.064, 2.247, 7.684], [4.922, 0.519, 8.265], [5.962, 1.106, 12.198], [10.311, 8.581, 6.673], [8.949, 4.845, 6.424], [3.718, 6.763, 9.131], [1.181, 6.759, 12.895], [10.381, 6.282, 18.955], [8.479, 4.575, 9.287], [4.491, 0.684, 9.789], [1.906, 10.106, 7.127], [2.13, 1.106, 6.55], [8.747, 1.144, 11.618], [5.07, 1.144, 6.765], [5.334, 5.141, 7.783], [5.489, 8.858, 11.184], [6.914, 6.464, 15.31], [5.952, 9.942, 12.31], [7.79, 5.947, 9.802], [7.746, 10.481, 6.152], [3.649, 1.097, 5.967], [9.071, 6.394, 5.919], [5.153, 5.137, 10.482], [5.636, 1.421, 10.634], [9.815, 1.931, 7.652], [0.899, 1.515, 5.552], [6.038, 1.788, 16.88], [9.45, 4.824, 7.981], [9.256, 0.728, 8.591], [8.181, 7.773, 8.079], [7.981, 8.925, 5.713], [3.252, 5.386, 12.208], [7.457, 1.748, 12.366], [8.751, 1.072, 5.435], [1.785, 8.267, 12.586], [6.698, 8.383, 10.193], [1.018, 2.967, 9.953], [3.498, 6.634, 18.968], [7.051, 9.097, 24.136], [5.525, 7.383, 18.908], [8.801, 6.513, 23.037], [5.298, 1.261, 23.034], [1.646, 7.506, 18.791], [5.298, 6.51, 23.038], [0.528, 4.272, 15.299], [7.068, 4.768, 20.423], [5.943, 4.221, 15.5], [0.155, 10.203, 17.104], [1.458, 1.211, 16.985], [1.797, 10.392, 24.505], [8.76, 6.258, 20.939], [0.054, 5.104, 22.557], [1.752, 6.204, 20.845], [0.05, 9.099, 24.136], [1.798, 6.511, 23.041], [0.046, 10.353, 22.552], [1.751, 0.958, 20.882], [1.873, 3.645, 20.493], [3.547, 10.348, 22.55], [0.05, 3.847, 24.138], [7.05, 2.374, 22.746], [1.797, 2.698, 24.562], [5.444, 6.283, 20.776], [7.245, 4.991, 16.963], [7.397, 9.086, 15.568], [1.91, 8.971, 20.204], [8.801, 7.948, 24.563], [3.488, 0.966, 18.908], [5.298, 10.389, 24.507], [7.009, 10.073, 20.491], [0.05, 7.63, 22.746], [8.806, 3.742, 16.876], [5.24, 3.797, 20.628], [8.797, 10.39, 24.511], [3.546, 10.221, 20.48], [8.8, 1.262, 23.036], [3.55, 9.097, 24.135], [0.029, 10.169, 20.513], [1.799, 7.951, 24.565], [5.313, 0.925, 20.943], [8.855, 8.813, 20.886], [7.051, 10.347, 22.551], [3.548, 7.623, 22.749], [5.335, 5.644, 17.666], [10.235, 8.811, 18.767], [6.869, 0.697, 18.888], [3.533, 4.976, 20.408], [0.049, 2.381, 22.743], [1.782, 2.102, 18.812], [10.082, 8.78, 15.69], [7.05, 7.624, 22.747], [8.796, 5.139, 24.508], [6.467, 10.302, 16.909], [8.758, 0.841, 20.856], [9.084, 6.283, 16.459], [5.299, 2.697, 24.56], [3.546, 5.096, 22.555], [0.168, 4.734, 20.415], [8.795, 0.429, 17.048], [7.047, 5.098, 22.552], [3.548, 2.374, 22.747], [5.297, 5.139, 24.51], [3.548, 3.846, 24.138], [8.801, 2.698, 24.564], [1.796, 1.263, 23.032], [7.35, 8.631, 18.895], [5.3, 7.948, 24.561], [7.05, 3.845, 24.136], [1.799, 5.14, 24.517], [3.536, 5.122, 16.985], [8.607, 7.801, 15.157], [8.792, 7.784, 13.28], [0.409, 3.664, 18.39], [8.897, 3.741, 20.383], [4.228, 6.319, 15.391], [3.61, 8.716, 15.711], [6.95, 3.696, 18.644], [8.67, 2.156, 18.507], [8.851, 7.537, 19.478], [5.169, 8.684, 17.447], [10.467, 4.845, 16.812], [4.705, 2.13, 15.23], [8.685, 10.109, 12.061], [0.079, 0.935, 18.977], [3.466, 3.839, 18.541], [1.952, 8.755, 17.269], [5.134, 8.959, 20.25], [1.771, 5.876, 17.187], [3.296, 3.689, 15.942], [4.86, 10.444, 15.61], [5.27, 2.285, 19.014], [7.447, 6.201, 18.807], [4.975, 1.817, 13.201]]}, "structure_after_r2SCAN": {"cell_angstrom": [10.5, 10.5, 30.0], "elements": "Si O Si Si Si O O O O Si O O Si O O O O O Si O O Si O O Si Si O Si O Si O O O O Si O O Si O Si O O O Si Si O Si Si Si O Si O O O Si O O O O O O O O Si O O O O O Si O O O Hf Hf Hf Hf Hf Hf O Hf O Hf O O O O O Hf Hf O O O O Hf O O O Hf O O O O O Hf O O O O Hf Hf Hf Hf O O O O O O O O Hf O Hf O O O Hf O O O O Hf O O O O Hf O Hf O O Hf O Ta Ta O O O O Gd O Gd Ta O Ta Gd O O O O O O O O Gd O O", "tags": "111101100011101111100011001001100010010001111001001111000110010000110111121221211111212122211222211112121211212212112211112112211122112222221222111111111111111111111111", "positions_angstrom": [[9.496, 8.702, 12.029], [2.823, 8.86, 13.687], [5.711, 5.617, 14.695], [2.264, 7.245, 9.727], [8.864, 7.868, 6.594], [10.106, 1.98, 12.039], [1.488, 5.96, 10.382], [5.533, 2.681, 6.932], [7.373, 4.471, 6.292], [2.384, 2.802, 9.147], [4.951, 7.465, 11.828], [9.256, 3.974, 10.562], [4.797, 5.847, 11.856], [10.433, 10.126, 8.822], [4.397, 9.66, 10.331], [8.716, 1.216, 10.008], [9.281, 7.962, 10.6], [3.211, 1.633, 9.926], [8.002, 7.532, 9.665], [9.747, 3.645, 5.643], [7.304, 3.575, 8.736], [9.928, 2.061, 6.023], [5.72, 5.391, 13.113], [0.489, 9.145, 12.399], [4.35, 5.27, 9.052], [6.373, 3.944, 7.442], [2.418, 8.218, 11.014], [0.784, 9.171, 7.81], [3.167, 4.187, 8.932], [1.717, 5.565, 11.96], [0.829, 4.266, 12.249], [6.188, 0.344, 5.913], [8.029, 0.079, 7.758], [1.421, 7.861, 8.496], [0.07, 3.295, 11.212], [2.064, 2.247, 7.684], [4.922, 0.519, 8.265], [6.011, 1.079, 12.171], [10.311, 8.581, 6.673], [8.949, 4.845, 6.424], [3.718, 6.763, 9.131], [1.314, 6.789, 12.933], [10.493, 6.201, 18.923], [8.486, 4.564, 9.29], [4.511, 0.686, 9.788], [1.906, 10.106, 7.127], [2.13, 1.106, 6.55], [8.789, 1.137, 11.626], [5.07, 1.144, 6.765], [5.334, 5.141, 7.783], [5.518, 8.843, 11.178], [7.031, 6.408, 15.258], [6.001, 9.919, 12.308], [7.812, 5.94, 9.815], [7.746, 10.481, 6.152], [3.649, 1.097, 5.967], [9.071, 6.394, 5.919], [5.181, 5.122, 10.46], [5.692, 1.397, 10.612], [9.815, 1.931, 7.652], [0.899, 1.515, 5.552], [6.232, 1.758, 16.807], [9.45, 4.824, 7.981], [9.256, 0.728, 8.591], [8.181, 7.773, 8.079], [7.981, 8.925, 5.713], [3.303, 5.336, 12.206], [7.494, 1.722, 12.385], [8.751, 1.072, 5.435], [1.859, 8.306, 12.556], [6.734, 8.369, 10.207], [1.039, 2.962, 9.984], [3.585, 6.593, 18.937], [7.139, 8.969, 24.066], [5.606, 7.336, 18.86], [8.889, 6.385, 22.967], [5.386, 1.133, 22.964], [1.736, 7.448, 18.736], [5.386, 6.382, 22.968], [0.574, 4.342, 15.213], [7.151, 4.705, 20.358], [6.011, 4.199, 15.48], [0.257, 10.129, 17.04], [1.539, 1.159, 16.908], [1.885, 10.264, 24.435], [8.839, 6.168, 20.889], [0.142, 4.976, 22.488], [1.844, 6.097, 20.796], [0.138, 8.971, 24.066], [1.886, 6.383, 22.971], [0.134, 10.225, 22.482], [1.832, 0.854, 20.847], [1.968, 3.558, 20.408], [3.635, 10.22, 22.48], [0.138, 3.719, 24.068], [7.138, 2.246, 22.676], [1.885, 2.57, 24.492], [5.536, 6.206, 20.721], [7.32, 4.966, 16.933], [7.492, 9.05, 15.492], [1.999, 8.898, 20.148], [8.888, 7.82, 24.494], [3.538, 0.888, 18.851], [5.386, 10.261, 24.437], [7.089, 9.997, 20.429], [0.138, 7.502, 22.676], [8.879, 3.74, 16.813], [5.326, 3.736, 20.573], [8.885, 10.262, 24.441], [3.621, 10.145, 20.423], [8.888, 1.134, 22.966], [3.638, 8.969, 24.065], [0.125, 10.086, 20.448], [1.887, 7.823, 24.495], [5.397, 0.829, 20.885], [8.981, 8.731, 20.848], [7.139, 10.219, 22.481], [3.636, 7.495, 22.679], [5.42, 5.637, 17.606], [10.33, 8.736, 18.705], [6.959, 0.61, 18.827], [3.625, 4.9, 20.345], [0.137, 2.253, 22.674], [1.85, 2.026, 18.719], [10.19, 8.737, 15.633], [7.138, 7.496, 22.677], [8.884, 5.011, 24.438], [6.591, 10.267, 16.839], [8.846, 0.745, 20.792], [9.161, 6.298, 16.489], [5.387, 2.569, 24.491], [3.633, 4.968, 22.485], [0.273, 4.642, 20.355], [8.893, 0.321, 17.003], [7.135, 4.97, 22.483], [3.636, 2.246, 22.677], [5.385, 5.011, 24.44], [3.636, 3.718, 24.068], [8.889, 2.57, 24.494], [1.884, 1.135, 22.963], [7.428, 8.555, 18.909], [5.388, 7.82, 24.491], [7.137, 3.717, 24.066], [1.887, 5.012, 24.447], [3.615, 5.101, 16.921], [8.702, 7.756, 15.102], [8.886, 7.744, 13.231], [0.503, 3.598, 18.312], [8.989, 3.691, 20.306], [4.327, 6.294, 15.327], [3.718, 8.677, 15.646], [7.023, 3.668, 18.581], [8.752, 2.102, 18.411], [8.949, 7.456, 19.437], [5.322, 8.646, 17.405], [10.538, 4.838, 16.768], [4.771, 2.106, 15.187], [8.74, 10.1, 12.06], [0.19, 0.848, 18.911], [3.561, 3.813, 18.475], [2.042, 8.724, 17.252], [5.193, 8.892, 20.184], [1.855, 5.878, 17.134], [3.322, 3.684, 15.869], [4.974, 10.419, 15.593], [5.343, 2.211, 18.943], [7.524, 6.144, 18.765], [4.998, 1.79, 13.151]]}, "run_times": ["melt and quench of 2 cells with the learned potential PET-MAD, 64 runs (168 atoms): 2,312 to 5,656 s each on 4 vCPUs (AMD EPYC, Intel Xeon).", "r²SCAN relaxation in VASP, 128 runs (168 atoms): 1,260 to 5,704 s each on 16 vCPUs (AMD EPYC, Intel Xeon).", "HSE06 single point in VASP, 4 runs (168 atoms): 2,047 to 4,325 s each on 16 vCPUs (AMD EPYC)."]}